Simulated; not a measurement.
{"formula": "Er7FeI12", "space_group": "R-3", "property": "electric field gradients and quadrupole couplings", "method": {"name": "r²SCAN+rVV10", "program": "our DFT code", "known_error": "In our tests on 74 crystals, none a known magnet or with a U, 83 quadrupole couplings lay typically 10% from the measured ones, but small ones can be far off, and in four salts with nearly degenerate d orbitals Fe's Mössbauer splittings were mostly 1.6 to 3 times too large."}, "notes": ["The gradients are for atoms at rest. Vzz is the tensor's principal value of largest size. A coupling is the size of eQVzz/h, for the isotope's tabulated quadrupole moment Q (Stone, IAEA, INDC(NDS)-0833, 2021). A site's number counts its element's sites in the structure's order.", "Spin–orbit coupling is left out, which can move the gradients at and beside I. In our tests it moved some heavy elements' by next to nothing, and Bi's in Bi₂Se₃ by over half.", "Any hyperfine field from the 4f moments of Er is left out.", "The remaining notes are on the crystal's structure and ground state.", "Er is calculated as trivalent, with its 4f electrons held in the core, so their moment and levels are left out. Its PAW file is pslibrary's, regenerated with an added f projector that was set by agreement with VASP.", "The ground state leaves out spin–orbit coupling, which may narrow or close its gap.", "Without a U, the gap in r²SCAN+rVV10 of a compound with moments on an open d shell can be several times too narrow.", "r²SCAN+rVV10 can choose the wrong magnetic order, or give one to a crystal that really has none."], "caution": "Some of these results are doubtful; see the notes after them.", "values": {"sites": {"Er1": {"Vzz_1e21_V_per_m2": null}, "Er2": {"Vzz_1e21_V_per_m2": null}, "Fe": {"Vzz_1e21_V_per_m2": 9.35, "asymmetry": 0.08}, "I1": {"Vzz_1e21_V_per_m2": 17.1, "asymmetry": 0.95, "isotope": "127I", "quadrupole_coupling_size_MHz": 284, "highest_NQR_line_MHz": 75.9}, "I2": {"Vzz_1e21_V_per_m2": -8.04, "asymmetry": 0.53, "Vzz_axis": "at right angles to c", "isotope": "127I", "quadrupole_coupling_size_MHz": 134, "highest_NQR_line_MHz": 38.2}}}, "structure": {"cell": {"a": 15.222, "c": 10.556}, "sites": [["Er", "3a", 0, 0, 0], ["Er", "18f", 0.0431, 0.1555, 0.3653], ["Fe", "3b", 0, 0, 0.5], ["I", "18f", 0.0166, 0.5868, 0.1607], ["I", "18f", 0.0507, 0.1805, 0.8378]], "relaxed_in": "r²SCAN+rVV10", "starting_structure": "a calculated one from the Materials Project"}, "ground_state": {"method": "r²SCAN+rVV10", "program": "our DFT code", "energy_above_hull_meV_per_atom": 0, "magnetic_order_without_4f_moments": "ferrimagnetic", "kind_of_order_is_decided_in_this_method": false}, "notes_on_the_results": {"notes": ["In 10²¹ V/m², Vzz comes out as −1.35 (asymmetry 0.99) at Er1 and −10.9 (asymmetry 0.50) at Er2. That isn't given as a value, since the 4f electrons are frozen as a round shell, which leaves out their own gradient.", "By Löwdin's projections, I1's p orbital along the axis of Vzz holds 1.70 electrons, and the two across it 1.82 each on average; I2's p orbital along the axis of Vzz holds 1.78 electrons, and the two across it 1.73 each on average. These counts move charge from anions to cations, so they compare only between sites with like neighbours, and to about 0.03 electron. In our tests an imbalance of under 0.2 electron followed the gradient poorly.", "The gradients are those of the magnetic state, whose order, uneven filling of the orbitals or slight distortion can give a site a gradient or an asymmetry that the structure's symmetry forbids. Where it makes a site's atoms differ, the largest is given. Vzz runs from ±16.3 to 17.1 at I1, from −8.04 to −6.58 at I2 and from −10.9 to +3.9 at Er2. An NQR line leaves out the hyperfine field of that order, which would split it.", "Where the asymmetry is near 1, Vzz's sign and axis say little.", "The remaining notes are on the crystal's structure and ground state.", "The magnetic order is undecided, since the lowest states are too close to rank with confidence.", "The gap depends on the order: in r²SCAN+rVV10 and on the same k-points, another state, with opposed spins and no net moment, has a gap that is 0.07 eV wider.", "A distortion to a lower symmetry strains the crystal by up to 0.3% and shifts atoms by up to 0.06 Å, which is averaged out in the structure that is given."]}, "run_times": {"this_property": ["Our DFT code, r²SCAN+rVV10 single point with electric field gradients (40 atoms, 32 k-points, spin-polarised): 10 min on 16 vCPUs (AMD EPYC).", "Our DFT code, r²SCAN+rVV10 single point (40 atoms, 32 k-points, spin-polarised): 16 min on 16 vCPUs (AMD EPYC).", "Together these used 6.9 vCPU-hours."]}}